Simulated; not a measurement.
{"formula": "CeFe4P12", "space_group": "Im-3", "property": "Seebeck coefficient against doping and temperature", "of": {"carriers": "electrons"}, "method": {"name": "Boltzmann equation at a constant relaxation time, on r²SCAN's bands with spin–orbit coupling", "program": "The DFT code and BoltzTraP2 26.3.1", "known_error": "In our tests on 18 doped crystals with gaps under 1 eV in r²SCAN, it missed 76 measured coefficients by 24 μV/K in the median, and nine in ten by under 100."}, "notes": ["BoltzTraP2 interpolated the bands from 29 k-points that symmetry leaves distinct, and misses further points near the edges by about 1 meV.", "The undoped values hang on the gap, and the coefficient above all on the assumption that electrons and holes have the same relaxation time. At 300 K they hold only for a perfect crystal, since a real one's defects can outnumber so few carriers. At 300 K the coefficient can be tens of μV/K off, since the sums count no state over 18 kT from the Fermi level.", "Each mass is that of one parabolic band with as many electrons and the same conductivity or Seebeck coefficient. Those are of the electrons alone, and count the undoped crystal's own among them.", "While one sign of carrier conducts, the coefficient depends on how the relaxation time changes with energy, and not on its length. The second set of values has scattering in proportion to the density of states, which in doped crystals missed measurements by more, nearly always falling short, and sometimes had the wrong sign.", "Doping only moves the Fermi level in the static crystal's bands, which is crude at 10²¹ per cm³. Phonon drag and polarons are left out, and whether the crystal can be so doped or so heated isn't calculated.", "The remaining notes are on the crystal's structure and ground state.", "r²SCAN leaves the 4f electron of trivalent Ce at the Fermi level, which can make an insulator a metal. A partly filled 4f shell has several states in r²SCAN, and a calculation can end in one that is up to 0.1 eV per atom above the lowest."], "caution": "Some of these results are doubtful; see the notes after them.", "structure": {"cell": {"a": 7.761}, "sites": [["Ce", "2a", 0, 0, 0], ["Fe", "8c", 0.25, 0.25, 0.25], ["P", "24g", 0, 0.151, 0.3513]], "relaxed_in": "r²SCAN", "starting_structure": "a calculated one from the Materials Project"}, "values": {"net_doping_per_cm3": [1e+18, 1e+19, 1e+20, 1e+21], "seebeck_coefficient_microvolt_per_K": {"300 K": [-772, -637, -439, -237], "600 K": [431, 452, -91, -257], "900 K": [310, 315, 346, -32]}, "seebeck_coefficient_with_scattering_by_density_of_states_microvolt_per_K": {"300 K": [755, -550, -452, -252], "600 K": [367, 416, 558, 5], "900 K": [249, 255, 307, 440]}, "conductivity_over_relaxation_time_1e18_per_ohm_m_s": {"300 K": [0.00062, 0.006, 0.06, 0.56], "600 K": [0.21, 0.12, 0.048, 0.31], "900 K": [1.5, 1.4, 0.75, 0.31]}, "undoped_seebeck_coefficient_microvolt_per_K": {"300 K": 781, "600 K": 427, "900 K": 310}, "undoped_seebeck_coefficient_with_scattering_by_density_of_states_microvolt_per_K": {"300 K": 739, "600 K": 361, "900 K": 248}, "undoped_conductivity_over_relaxation_time_1e18_per_ohm_m_s": {"300 K": 0.00082, "600 K": 0.22, "900 K": 1.5}, "undoped_carriers_of_each_sign_per_cm3": {"300 K": 2.4e+16, "600 K": 7.1e+18, "900 K": 6.1e+19}, "fermi_level_above_the_conduction_band_bottom_eV": {"300 K": [-0.23, -0.17, -0.11, -0.04], "600 K": [-0.37, -0.34, -0.24, -0.12], "900 K": [-0.42, -0.41, -0.36, -0.2]}, "conductivity_mass_in_electron_masses": {"300 K": [47, 47, 47, 50], "600 K": [87, 87, 87, 91], "900 K": [120, 120, 130, 130]}, "seebeck_mass_in_electron_masses": {"300 K": [14, 14, 14, 13], "600 K": [8.6, 8.6, 8.5, 8.1], "900 K": [6.7, 6.7, 6.7, 6.4]}, "highest_power_factor_over_relaxation_time_1e10_W_per_m_K2_s": {"300 K": 3.2, "600 K": 2.0, "900 K": 0.031}, "doping_at_that_power_factor_per_cm3": {"300 K": 1e+21, "600 K": 1e+21, "900 K": 1e+21}, "seebeck_coefficient_at_that_power_factor_microvolt_per_K": {"300 K": -237, "600 K": -257, "900 K": -32}, "gap_of_these_bands_eV": 0.5}, "ground_state": {"method": "r²SCAN", "program": "dft", "energy_above_hull_meV_per_atom": 0, "magnetic_order": "none"}, "notes_on_the_results": {"notes": ["The undoped crystal's own electrons and holes change the coefficient by 10 μV/K or more up to 10¹⁸ per cm³ at 300 K, up to 10²⁰ at 600 K and up to 10²¹ at 900 K, and the second set's often at heavier doping and lower temperature too. Those values, of which some even have their sign reversed, hang on the gap, and on giving electrons and holes the same relaxation time. r²SCAN usually makes a gap too narrow.", "The electrons are so heavy that they may hop rather than move in bands, which the calculation assumes.", "The bands have a gap of 0.50 eV, against a gap of 0.55 eV without spin–orbit coupling. r²SCAN puts empty f bands too low and filled ones too high, so these results would be unreliable if the narrow f bands of Ce lay near a band edge, which this calculation doesn't tell.", "Within 0.3 eV of their bottom, the conduction bands have minima at N (one valley), at Γ (one valley, 0.01 eV higher), at H (one valley, 0.03 eV higher) and at H (one valley, 0.11 eV higher). Valleys with a barrier of under 15 meV between them count as one.", "The electrons are so heavy that their band is probably the f band of Ce, so these values are unreliable.", "The highest power factor is sought among the dopings of 10¹⁷ to 10²¹ per cm³ that give the coefficient the carriers' own sign, and leave the Fermi level within 0.5 eV of the gap. At 300, 600 and 900 K it is still rising at one of those limits. At 900 K its coefficient is under 100 μV/K in size, so the carriers' own conduction of heat would leave a poor thermoelectric.", "The remaining notes are on the crystal's structure and ground state.", "At its size, the gap in r²SCAN is typically 20 to 40% too narrow, by our tests, and can be under half the real one."]}, "run_times": {"this_property": ["r²SCAN+SOC single point with band energies, 2 runs (17 atoms, 5×5×5 k-mesh): 10 s (bands at 18 k-points) and 31 s (bands at 43 k-points) on 16 vCPUs.", "BoltzTraP2, band interpolation and Boltzmann transport (17 atoms, 20 bands, 29 irreducible k-points): 9 s on 4 vCPUs (AMD EPYC).", "BoltzTraP2, band interpolation and search for valleys (17 atoms, 20 bands, 29 irreducible k-points): 3 s on 4 vCPUs (AMD EPYC).", "Together these used 12 vCPU-minutes."]}}